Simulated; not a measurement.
{"formula": "BaMoO4", "space_group": "I4_1/a", "property": "how the gap and the moments change with volume and pressure", "method": {"name": "a calculation under pressure, starting from the crystal as relaxed in BLYP", "program": "our DFT code", "run_in": "BLYP", "as_run": ["Our DFT code calculated the response to pressure, in BLYP."], "in_general": "The crystal is held at 2% less and more volume, or 1% if its gap is narrow, with its shape and atoms relaxed, in the ground state's own method and magnetic order. The gap is that method's own, and not a hybrid's. No slope counts where the two sides differ widely, as when another band edge or spin state takes over. Our DFT code or VASP gives each cell's forces, stress, moments and levels. Our DFT code relaxes the atoms, and our own scripts do so for VASP, whose stress they correct for its cutoff. They also choose the cells and take differences."}, "notes": ["Our DFT code calculated the response to pressure, in BLYP."], "structure": {"origin_choice": 2, "cell": {"a": 5.729, "c": 13.123}, "sites": [["Ba", "4a", 0, 0.25, 0.125], ["Mo", "4b", 0, 0.25, 0.625], ["O", "16f", 0.1157, 0.0166, 0.7009]], "relaxed_in": "BLYP", "starting_structure": "a measured one from the Crystallography Open Database"}, "values": {"gap's_slope_with_the_logarithm_of_the_volume_in_eV": -0.15, "gap's_slope_with_pressure_in_meV_per_GPa": 2.9, "least_direct_gap's_slope_with_the_logarithm_of_the_volume_in_eV": -0.15, "growth_of_the_moments_for_1%_more_volume_in_%": null, "bulk_modulus_under_hydrostatic_pressure_in_GPa": 51}, "notes_on_the_results": {"notes": ["Under pressure: with 2% less and more volume (steps of 0.02 in ln V), and the shape and atoms relaxed, the pressure changes by +1.08 and −0.98 GPa, which is a bulk modulus of 51.4 GPa. Each 1% of volume changes a by 0.30% and c by 0.41%.", "The BLYP gap changes by +3 meV when squeezed and by −3 meV when stretched, so dE/d ln V is −0.15 eV and dE/dP is 2.9 meV per GPa.", "The gap stays direct, so the least direct gap has the same slope."]}, "run_times": {"this_calculation": ["Our DFT code, BLYP relaxation in a fixed cell, 5 runs (12 atoms, 200 k-points): from 2 s (1 step) to 26 s (6 steps) on 16 vCPUs (Intel Xeon), summing to 76 s.", "Our DFT code, BLYP single point with band energies, 3 runs (12 atoms, 4×4×4 k-mesh, bands at 37 k-points): 8 to 14 s each on 4 vCPUs (Intel Xeon), summing to 30 s.", "Together these used 22 vCPU-minutes."]}}